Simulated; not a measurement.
{"formula": "K2F13", "space_group": "P-1", "property": "orbital make-up of the electronic states", "method": {"name": "r²SCAN, with Löwdin's projections of the states", "program": "our DFT code", "known_error": "In our tests on 61 crystals, our DFT code and VASP agreed within 0.05 eV on a centre and 1 point on a share nine times in ten, but another choice of orbitals often changes a share by 10 to 60% of itself, and typically moves a centre by 0.1 eV, or by 0.3 for an early metal's d and 0.7 for a metal's p."}, "notes": ["Our DFT code projects the states on free atoms' orbitals, made orthogonal by Löwdin's method, and our own script averages over energy, so counts and shares are approximate.", "A shell's centre is the mean energy of the middle 80% of its filled states, over all its element's atoms, and its marks are the means around their 10% and 90% points. Its count includes its share of the bonds, so a formally empty shell has one too.", "What a shell has below the lowest energy that is counted, as in the 2s bands of N, O and F, is left out, so its count can be short.", "Energies are from the valence-band top, and states are counted down to −12 eV, or −17 for K 3p. A shell may have gaps between its marks, so its centre is a mean and needn't be a level. Weight in a distant band can pull a mark far out, and the centre too.", "The shares of the highest filled and the lowest empty state are means over any states that are degenerate with them. Those within 0.3 eV can differ, since a flatter band nearby can outweigh that state.", "The rest of the states lies in shells that aren't named, such as most elements' outer s, or in no orbital, as between the atoms. Most metals' empty p shells aren't projected on, so their neighbours' counts and shares take in part of that weight.", "The remaining notes are on the crystal's structure and ground state.", "DFT overbinds the F₃⁻ ion. In our test of the free ion, F⁻ and F₂ bind by 1.03 eV in CCSD(T), but by 1.76 in r²SCAN and 1.24 in HSE06. So a crystal that holds it can seem more stable than it is, by about that difference for each ion. In our tests on three salts of Br₃⁻ and I₃⁻, which are measured from the solid halogens, r²SCAN and HSE06 differed by under 0.1 eV, against 0.6 to 0.7 for those of F₃⁻.", "Where the moments lie on non-metals, the gap in r²SCAN can be far narrower than a hybrid functional's.", "r²SCAN can choose the wrong magnetic order, or give one to a crystal that really has none."], "caution": "The crystal's structure or ground state is in some doubt; see the notes after the results.", "values": {"filled_shells": {"K 3p": {"electrons_per_atom": 6.0, "centre_eV": -9.79, "lower_mark_eV": -9.9, "upper_mark_eV": -9.7}, "F 2p": {"electrons_per_atom": 5.1, "centre_eV": -2.94, "lower_mark_eV": -6.6, "upper_mark_eV": -0.6}}, "shares_within_0.3_eV_of_the_valence_band_top_percent": {"F 2p": 99, "the rest": 1}, "shares_within_0.3_eV_of_the_conduction_band_bottom_percent": {"F 2p": 97, "the rest": 3}, "shares_of_the_highest_filled_state_percent": {"F 2p": 100}, "shares_of_the_lowest_empty_state_percent": {"F 2p": 96, "the rest": 4}, "other_spins_edge_below_the_valence_band_top_eV": 0.0, "other_spins_edge_above_the_conduction_band_bottom_eV": 0.58, "top_and_bottom_have_opposite_spins": false}, "structure": {"cell": {"a": 4.652, "b": 6.354, "c": 8.203, "alpha": 83.25, "beta": 89.2, "gamma": 94.51}, "sites": [["K", "2i", 0.341, 0.9659, 0.2594], ["F", "1a", 0, 0, 0], ["F", "2i", 0.1544, 0.9633, 0.5753], ["F", "2i", 0.1543, 0.4482, 0.2313], ["F", "2i", 0.2284, 0.3154, 0.5904], ["F", "2i", 0.2577, 0.5414, 0.5895], ["F", "2i", 0.2626, 0.8352, 0.9633], ["F", "2i", 0.3849, 0.4063, 0.1303]], "relaxed_in": "r²SCAN", "starting_structure": "a calculated one from the Alexandria database"}, "ground_state": {"method": "r²SCAN", "program": "our DFT code", "energy_above_hull_meV_per_atom": 50, "magnetic_order": "ferromagnetic", "kind_of_order_is_decided_in_this_method": false}, "notes_on_the_results": {"notes": ["The highest energy at which K 3p holds most of the states is −9.63 eV, and the next band begins 1.95 eV above that.", "The remaining notes are on the crystal's structure and ground state.", "The crystal's relaxation moved far from the starting structure.", "Another structure of this formula, one from Alexandria in space group P-1 too but with its atoms arranged differently, lies 5 meV per atom below the crystal.", "The magnetic order is undecided, since the lowest states are too close to rank with confidence."]}, "run_times": {"this_property": ["Our DFT code, r²SCAN single point with density of states (15 atoms, 72 k-points, 756-point k-mesh for the density of states, spin-polarised): 63 s on 16 vCPUs (Intel Xeon)."]}}